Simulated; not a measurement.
{"material": "amorphous Sb₂₀As₁₃Se₅₆S₁₁", "nominal_atomic_percent": {"As": 13.0, "S": 11.0, "Sb": 20.0, "Se": 56.0}, "how_its_cells_were_made": "A learned potential (a NEP) cooled 6 melts of about 100 atoms (starting temperature 1200 K) at 0.7 K/ps, under 0.3 GPa, and another, PET-MAD, annealed them. VASP, in r²SCAN+rVV10 without spin, then relaxed each glass's atoms and volume at 0 K. The melts were cooled under a load, which was chosen to bring six trial glasses near their measured densities. So fast a quench leaves more disorder than a real glass has, and the composition may really crystallise or unmix.", "cells": 6, "density": {"method": "The volume that VASP's r²SCAN+rVV10 gave after the learned potential's quench.", "known_error": "It was about 4% under the measured density in 32 chalcogenide glasses and films.", "g_per_cm3": 4.67}, "thermal_conductivity": {"method": "Calculated by the harmonic theory of Allen and Feldman, in r²SCAN+rVV10 without spin, by our plane-wave PAW DFT code. That relaxed each cell's atoms again at its volume, to 0.003 eV/Å, and found its force constants by perturbation theory, at 300 eV and Γ. They were interpolated to 4×4×4 wavevectors, with the long-ranged forces of the Born charges. Those forces are left out in cells 1, 2, 4, 5 and 6, where the filled and empty levels at that k-point, which may be a defect's, lie within 0.5 eV, and the levels there are smeared by 0.05 eV. A mode's diffusivity sums its couplings to the others by the heat flux, and we gave that sum's delta function a Gaussian's standard deviation of 0.36 to 0.39 meV, which is four spacings of the lower half of the modes. The modes have Bose–Einstein statistics, and the structure is frozen at every temperature. Anharmonicity, the long free paths of sound waves, any electrons' heat and a film's interfaces are left out.", "known_error": "It usually reads low, and it failed its check on changes. For about 35 chalcogenide glasses and films at room temperature, it gave a median of about 0.75 of the measured value, and 0.6 to 1.15 for eight in ten. Most bulk selenides read about 0.7, as did Ge₂Sb₂Te₅, the best-measured film, while one laboratory's films and two Te-rich glasses mostly read high. It followed the changes among bulk Ge–Ga–Se glasses, but among like tellurides it did worse than assuming none. Other temperatures are unchecked, and many such glasses soften or crystallise below 600 K.", "numerical_tests": "In tests on about ten chalcogenide cells, another k-point moved the value at 300 K by up to 4%, and the recommended 500 eV by about 1% at most. Leaving out the Born charges' forces lowered it by 2 to 6%. VASP's force constants, with our own sum, gave 7% more in one cell. Twice the atoms moved GeSe₂'s by −1 ± 3%.", "at_300_k_w_per_m_k": 0.144, "its_standard_error_over_the_cells": 0.003, "by_cell_at_300_k_w_per_m_k": {"1": 0.138, "2": 0.155, "3": 0.143, "4": 0.146, "5": 0.135, "6": 0.147}, "thermal_diffusivity_at_300_k_mm2_per_s": 0.106, "by_temperature_w_per_m_k": {"100 K": 0.132, "150 K": 0.139, "200 K": 0.142, "250 K": 0.143, "300 K": 0.144, "400 K": 0.145, "500 K": 0.145, "600 K": 0.145}}, "minimum_thermal_conductivity": {"method": "Cahill and Pohl's formula, for comparison, with the speeds of sound from Voigt's averages of VASP's r²SCAN+rVV10 elastic constants. For those a learned potential proposed how the ions follow a strain.", "known_error": "It reads high. For about 35 chalcogenides, the value at 300 K was a median 1.3 times the measured one, and 1.1 to 2.1 for eight in ten. Such cells' Young's moduli average about 14% under the measured ones, so the speeds are probably a little low.", "longitudinal_and_transverse_speeds_km_per_s": [2.28, 1.21], "at_300_k_w_per_m_k": 0.27, "at_high_temperature_w_per_m_k": 0.28}, "thermodynamics": {"method": "Our harmonic sums over the same r²SCAN+rVV10 modes of our DFT code, at constant volume.", "known_error": "They weren't checked against measurements. They leave out anharmonicity, expansion, the glass transition and the configurational entropy.", "heat_capacity_j_per_g_k": {"100 K": 0.218, "150 K": 0.257, "200 K": 0.275, "250 K": 0.285, "300 K": 0.291, "400 K": 0.297, "500 K": 0.299, "600 K": 0.301}, "vibrational_entropy_at_300_k_j_per_k_and_mole_of_atoms": 42.4, "zero_point_energy_mev_per_atom": 25.3}, "vibrations": {"method": "Our sums over the same harmonic r²SCAN+rVV10 modes and Allen–Feldman diffusivities of our DFT code, with the cells pooled. A participation ratio is 1 where all atoms share a mode's energy equally.", "known_error": "They weren't checked against measurements. In four cells of various glasses, VASP's wavenumbers agreed within about 5 cm⁻¹ (root mean square). So small a cell describes the lowest band poorly, and overstates a localised mode's participation ratio.", "columns": ["per cent of the modes", "their mean diffusivity in mm²/s", "per cent of the conductivity at 300 K", "their mean participation ratio at Γ", "per cent of the infrared intensity at Γ, by the Born charges of cell 3"], "by_wavenumber_per_cm": {"0 to 50": [17.1, 0.282, 47.7, 0.46, 3.2], "50 to 100": [27.4, 0.136, 36.4, 0.42, 10.2], "100 to 150": [15.8, 0.054, 8.2, 0.26, 17.3], "150 to 200": [12.8, 0.033, 3.9, 0.14, 27.1], "200 to 250": [14.4, 0.021, 2.8, 0.11, 16.1], "250 to 300": [8.2, 0.012, 0.9, 0.06, 13.5], "300 to 350": [2.9, 0.006, 0.1, 0.03, 10.8], "350 to 400": [1.2, 0.001, 0.0, 0.02, 1.9], "400 to 450": [0.1, 0.0, 0.0, 0.02, 0.0]}}, "run_times": ["r²SCAN+rVV10 relaxation, perturbation theory and Allen–Feldman sums in our DFT code, 5 runs (98 to 102 atoms): 836 to 1,120 s each on 16 vCPUs (AMD EPYC).", "r²SCAN+rVV10 relaxation, perturbation theory with a field and Allen–Feldman sums in our DFT code (98 atoms): 906 s on 16 vCPUs (AMD EPYC)."]}